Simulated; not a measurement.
{"formula": "Pd2InGa", "space_group": "P2_1", "property": "Bader charges", "method": {"name": "r²SCAN, with Bader's analysis of the density", "program": "our DFT code", "known_error": "In our tests on over 100 crystals, our DFT code's and VASP's mean charges of an element differed by 0.01 e in the median, and by about 0.3 e at most, in perchlorates, where our DFT code's match a calculation with all the electrons."}, "notes": ["A Bader charge is not an oxidation state: in a salt it's usually smaller, and in an alloy it also counts how the atoms share the space.", "Our own script averages the atoms' charges, and gives any maximum of the density on a bond between two like atoms of a non-metal or metalloid to those atoms.", "Electrons between the atoms, as in an electride, count as an atom's unless the density has a maximum there."], "structure": {"cell": {"a": 5.066, "b": 5.102, "c": 5.08, "beta": 92.69}, "sites": [["Pd", "2a", 0.134, 0, 0.3754], ["Pd", "2a", 0.3491, 0.7238, 0.9048], ["In", "2a", 0.341, 0.5079, 0.4091], ["Ga", "2a", 0.1617, 0.196, 0.909]], "relaxed_in": "r²SCAN", "starting_structure": "a calculated one from the Open Quantum Materials Database"}, "values": {"mean_charges_e": {"Pd": -0.55, "In": 0.63, "Ga": 0.47}, "mean_basin_volumes_Å3": {"Pd": 18.0, "In": 16.0, "Ga": 13.6}}, "ground_state": {"method": "r²SCAN", "program": "our DFT code", "energy_above_hull_meV_per_atom": 29, "magnetic_order": "none"}, "notes_on_the_results": {"notes": ["The remaining notes are on the crystal's structure and ground state.", "Another structure of this formula, one from Alexandria in space group P6_3/mmc, lies 19 meV per atom below the crystal."]}, "run_times": {"this_property": ["Our DFT code, r²SCAN single point with Bader charges (8 atoms, 686 k-points): 38 s on 16 vCPUs (Intel Xeon)."]}}